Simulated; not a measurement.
{"formula": "BaSrMgGa", "space_group": "F-43m", "property": "orbital make-up of the electronic states", "method": {"name": "r²SCAN, with Löwdin's projections of the states", "program": "our DFT code", "known_error": "In our tests on 61 crystals, our DFT code and VASP agreed within 0.05 eV on a centre and 1 point on a share nine times in ten, but another choice of orbitals often changes a share by 10 to 60% of itself, and typically moves a centre by 0.1 eV, or by 0.3 for an early metal's d and 0.7 for a metal's p."}, "notes": ["Our DFT code projects the states on free atoms' orbitals, made orthogonal by Löwdin's method, and our own script averages over energy, so counts and shares are approximate.", "A shell's centre is the mean energy of the middle 80% of its filled states, over all its element's atoms, and its marks are the means around their 10% and 90% points. Its count includes its share of the bonds, so a formally empty shell has one too.", "Energies are from the Fermi level, and states are counted down to −17 eV. A shell may have gaps between its marks, so its centre is a mean and needn't be a level. Weight in a distant band can pull a mark far out, and the centre too.", "Densities of states are of both spins, and are converged to about 5%, except beside narrow peaks and in dips. Those at the Fermi level are averaged over about 0.1 eV, so beside a steep edge they take in its tail.", "The rest of the states lies in shells that aren't named, such as most elements' outer s, or in no orbital, as between the atoms. Most metals' empty p shells aren't projected on, so their neighbours' counts and shares take in part of that weight.", "The empty d shells of Ba and Sr are projected on for the shares, and not for the counts.", "The d shells of Ba and Sr are wide enough to take in part of the neighbours' states, so their weight at the Fermi level can be too high.", "These states are calculated without spin–orbit coupling, which would split Ba 5p."], "values": {"filled_shells": {"Ba 5p": {"electrons_per_atom": 6.0, "centre_eV": -13.8, "lower_mark_eV": -13.8, "upper_mark_eV": -13.7}, "Ga 4s": {"electrons_per_atom": 1.7, "centre_eV": -5.46, "lower_mark_eV": -5.8, "upper_mark_eV": -4.1}, "Ga 4p": {"electrons_per_atom": 3.3, "centre_eV": -0.83, "lower_mark_eV": -2.5, "upper_mark_eV": -0.1}}, "states_at_the_fermi_level_per_eV_per_atom": 0.96, "mean_states_per_eV_per_atom_in_ranges_from_the_fermi_level": {"−1.5 to 0 eV": 0.77, "−0.3 to 0 eV": 0.86, "0 to 0.3 eV": 0.62, "0 to 1.5 eV": 0.58}, "shares_at_the_fermi_level_percent": {"Ga 4p": 47, "Ba 5d": 21, "Sr 4d": 18, "Ga 4s": 1, "the rest": 13}, "states_at_the_fermi_level_per_eV_per_atom_of_its_element": {"Ba 5d": 0.81, "Sr 4d": 0.68, "Ga 4s": 0.038, "Ga 4p": 1.82}}, "structure": {"cell": {"a": 8.224}, "sites": [["Ba", "4a", 0, 0, 0], ["Sr", "4b", 0.5, 0.5, 0.5], ["Mg", "4c", 0.25, 0.25, 0.25], ["Ga", "4d", 0.75, 0.75, 0.75]], "relaxed_in": "r²SCAN", "starting_structure": "a calculated one from the Alexandria database"}, "ground_state": {"method": "r²SCAN", "program": "our DFT code", "energy_above_hull_meV_per_atom": 109, "magnetic_order": "none"}, "notes_on_the_results": {"notes": ["Within 1.5 eV of the Fermi level the density of states, per eV and atom and averaged over about 0.1 eV, is highest (1.11) at −0.80 eV. It stays above half of that from −1.08 to +0.18 eV. Within 1.5 eV of the Fermi level it is lowest (0.21) at +0.45 eV."]}, "run_times": {"this_property": ["Our DFT code, r²SCAN single point with density of states, 2 runs (4 atoms, 8×8×8 k-mesh, 14×14×14 k-mesh for the density of states): 28 to 29 s each on 4 vCPUs (AMD EPYC).", "Of these, the runs added for the analysis of the shells (methods run: r²SCAN) used 1.9 vCPU-minutes.", "Of these, the runs added for the analysis of the Fermi level (methods run: r²SCAN) used 1.9 vCPU-minutes.", "A calculation may also rest on runs that weren't added for it."]}}